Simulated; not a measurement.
{"property": "hyperfine couplings of a paramagnetic defect, as ESR and ENDOR would see them", "host": "rutile SnO₂", "formula": "SnO2", "defect": "Ga on a site of Sn next to Ga on a site of Sn", "symbol": "Ga_Sn–Ga_Sn", "charge": -1, "spin_S": "1/2", "method": "Every coupling is calculated by DFT, and not measured, in the plane-wave PAW program VASP 6.6.1 (a patched build), with the tensors as in Szász, Hornos, Marsman and Gali (Phys. Rev. B 88, 075202). Each is under its method's name: the screened hybrid HSE06; DD-PBE0, an unscreened hybrid with a share of 1/ε∞ = 0.243 of exact exchange (with ε∞ from r²SCAN in our DFT code); the meta-GGA r²SCAN; or the GGA PBEsol. With less exact exchange a trapped carrier tends to spread further. The cell has 120 sites, on r²SCAN's lattice from our DFT code, with the Γ point alone, a cutoff of 405 eV and the PAW files Ga_d_GW, O and Sn_d_GW. The starting structure and the spin came from an earlier search over sites, shapes and spins, in r²SCAN and HSE06 in our DFT code. HSE06 relaxed it at that spin, aiming at forces under 0.05 eV/Å. Each method was then made self-consistent at that one structure and spin, from HSE06's orbitals. The contact term includes VASP's perturbative term for the core's polarisation at O, which VASP finds with a GGA's potential in every method. It leaves out the frozen core's polarisation at Ga and Sn. The calculation is scalar-relativistic, with no spin–orbit coupling, and so has no g shift and no orbital term. It has no vibrations either. Nuclear spins, moments and abundances are from EasySpin's table, after Stone (IAEA INDC(NDS)-0658 and 0650).", "lab_check": "For nuclei other than transition-metal guests' own, the method passed its check against 73 measured couplings of 45 centres: HSE06's median error in a coupling's size was 7%, with 65 within 30%. DD-PBE0's was 7%, r²SCAN's 10% and PBEsol's 19%. HSE06's median error in 16 measured quadrupole couplings' sizes was 8%, and 58 of 71 centres had the point group of their source's model. Signs weren't checked, and many of the measured values were read from abstracts or from others' tables. Another 8 measured centres have no finished calculation.", "known_error": "In tests in HSE06 on a few centres, the largest coupling of the atom with the most spin changed by up to 7% in a cell twice as large (5 centres, in SiC, AlN, Si₃N₄ and HfO₂), by up to 3% with a higher cutoff and finer grids (9 centres), and by under 1% when relaxed further (10). In the first two of those tests, weaker couplings changed by up to 11% and 6%. All of those were at the Γ point. For five more centres in smaller cells of InGaZnO₄, In₂O₃ and ZnO, three of them at a mean-value point, the higher cutoff and finer grids changed none by over 4%. In narrower gaps the spin reaches further, and the errors are larger: for Se⁺ in Si, in PBEsol, 512 sites on a mesh changed the nearest Si's coupling by about 20%, and a weaker one by over a factor of two. Each PAW file was tested on a few small radicals or free ions, against all-electron X2C in PySCF in the same functional, with the coupling's operator by our own code. Each isotope below has VASP's error in a for the worst test with s-like spin, and for the worst with pure p or d spin, whose a comes from polarisation alone, where there was such a test. Those errors are percentages of the all-electron HSE06 value, and a positive one lies on the side away from zero. With p or d spin, much of r²SCAN's and PBEsol's difference from HSE06 in a is this error in the core's treatment, so b and the atoms' spins compare the functionals more fairly. The field gradients weren't tested in that way. Quadrupole couplings of B, Zn, Ga, Ge and In may be somewhat off. Searching 61 defects again, with three times the random moves, found a lower state at 7 of their 183 stable charges (4%).", "definitions": "Couplings are for H = S·A·I, with the state's whole spin S, and include the sign of the isotope's magnetic moment. The isotropic part a is the contact term. The axial part b is half of the dipolar principal value of largest size, so an axial tensor has a + 2b along its axis and a − b across it. At g = 2, 28.0 MHz splits a line by 1 mT. Vzz is the electric field gradient's principal value of largest size, and η is |Vxx − Vyy|/|Vzz|. In the methods other than HSE06, b and Vzz are from the principal values whose axes lie nearest to HSE06's. An atom's spin is the net spin, in electrons, of all the space that is nearer to it than to any other atom, so a vacancy's is shared among its neighbours. The parts by angular momentum are those within its PAW sphere, which misses much of a diffuse orbital and can take in some of a neighbour's. Places are in Å from the defect's middle. They and the axes are in the Cartesian frame of the primitive cell below. A small v is a vacancy.", "structure_in_HSE06": {"in_words": "One Ga lies on a 6-fold site of Sn, with 6 O at 1.92 to 2.17 Å. One Ga lies on a 6-fold site of Sn, with 6 O at 1.94 to 2.17 Å. Those two atoms are 3.98 Å apart.", "atoms_as_element_x_y_z_spin": ["Ga 1.27 -1.28 0.84 -0.01", "Ga -1.27 1.28 -0.84 -0.01", "O 2.63 -2.64 0.84 0.00", "O -2.14 2.15 -2.35 0.00", "O 0.27 -2.09 -0.69 0.01", "O 2.08 -0.28 -0.69 0.01", "O -0.32 0.33 -2.31 0.00", "O -2.11 2.11 0.79 0.00", "O 2.06 -0.26 2.37 0.01", "O 0.24 -2.07 2.37 0.01", "O 0.22 2.63 -0.75 0.02", "O -2.62 -0.21 -0.74 0.02", "O -0.26 0.26 0.79 0.93"]}, "spin_on_all_atoms_by_element": {"HSE06": {"Ga": -0.01, "O": 1.02, "Sn": -0.01}, "DD-PBE0": {"Ga": -0.01, "O": 1.02, "Sn": -0.01}, "r²SCAN": {"Ga": -0.01, "O": 1.03, "Sn": -0.01}, "PBEsol": {"Ga": -0.01, "O": 1.03, "Sn": -0.02}}, "isotopes": {"⁶⁹Ga": {"I": "3/2", "γ/2π_MHz/T": 10.248, "Q_barn": 0.171, "natural_abundance_percent": 60.108, "tests_on_radicals": {"with s-like spin": {"all_electron_a_in_HSE06_MHz": 1783, "VASP's_error_percent": {"HSE06": -1, "r²SCAN": -3, "PBEsol": 0}}, "with pure p spin": {"all_electron_a_in_HSE06_MHz": -310, "VASP's_error_percent": {"HSE06": 22, "r²SCAN": 31, "PBEsol": 5}}, "VASP's_error_in_b_in_HSE06_percent": -2}}, "¹⁷O": {"I": "5/2", "γ/2π_MHz/T": -5.774, "Q_barn": -0.0256, "natural_abundance_percent": 0.038, "tests_on_radicals": {"with s-like spin": {"all_electron_a_in_HSE06_MHz": -275, "VASP's_error_percent": {"HSE06": 3, "r²SCAN": 15, "PBEsol": 6}}, "with pure p spin": {"all_electron_a_in_HSE06_MHz": -58.8, "VASP's_error_percent": {"HSE06": 5, "r²SCAN": 69, "PBEsol": 19}}, "VASP's_error_in_b_in_HSE06_percent": 2}}, "¹¹⁹Sn": {"I": "1/2", "γ/2π_MHz/T": -15.966, "natural_abundance_percent": 8.59, "tests_on_radicals": {"with s-like spin": {"all_electron_a_in_HSE06_MHz": -4108, "VASP's_error_percent": {"HSE06": -2, "r²SCAN": -3, "PBEsol": 4}}, "with pure p spin": {"all_electron_a_in_HSE06_MHz": -1134, "VASP's_error_percent": {"HSE06": -9, "r²SCAN": -22, "PBEsol": 8}}, "VASP's_error_in_b_in_HSE06_percent": 0}}}, "about_the_shells": "No symmetry was imposed on the runs. The approximate point group has those of the crystal's operations that keep the nearby atoms within 0.07 Å (0.2 Å in a flexible network, if its bonds match), and the main spins and their couplings within 15%, in HSE06 or on a mesh if one was run. Spins and tensors are averaged over it, since the supercell and its k-point often have less symmetry than the defect. Where they split like nuclei by more than that, the group found is too low. A shell is the nuclei of one element that lie about as far from the defect's middle and whose principal values match within about 5% of the largest, by symmetry or by chance. Its values are their mean, and its place, neighbours and axis are those of one of them. Only the defect's own atoms, those with the most spin and the most strongly coupled are given, and none that lies nearly as close to the defect's image in the next cell. The values are for one frozen structure, whose spin can be gathered on fewer atoms than ESR finds. A real centre that hops or tunnels between like distortions shows their average, and one on another of the host's sites may differ.", "approximate_point_group": "Cs", "shells": [{"nucleus": "⁶⁹Ga", "count": 1, "role": "the defect's own", "place_Å": "-1.27 1.28 -0.84", "from_the_nearest_atom_with_the_most_spin_Å": 2.17, "neighbours": "6 O at 1.94 to 2.17 Å", "spin_on_each_atom": {"HSE06": -0.006, "DD-PBE0": -0.006, "r²SCAN": -0.007, "PBEsol": -0.006}, "spin_in_its_sphere_in_HSE06": {"s": -0.002, "p": -0.005, "d": -0.001}, "isotropic_a_MHz": {"HSE06": -35.6, "DD-PBE0": -35.4, "r²SCAN": -38.1, "PBEsol": -46.0}, "axial_b_MHz": {"HSE06": -0.59, "DD-PBE0": -0.58, "r²SCAN": -0.84, "PBEsol": -0.63}, "principal_values_in_HSE06_MHz": [-36.8, -35.5, -34.6], "axis_of_b_in_HSE06": "0.59 -0.59 0.54", "quadrupole_coupling_eQVzz/h_MHz": {"HSE06": 12.1, "DD-PBE0": 12.1, "r²SCAN": 10.9, "PBEsol": 9.11}, "η_in_HSE06": 0.67}, {"nucleus": "⁶⁹Ga", "count": 1, "role": "the defect's own", "place_Å": "1.27 -1.28 0.84", "from_the_nearest_atom_with_the_most_spin_Å": 2.17, "neighbours": "6 O at 1.92 to 2.17 Å", "spin_on_each_atom": {"HSE06": -0.006, "DD-PBE0": -0.006, "r²SCAN": -0.007, "PBEsol": -0.006}, "spin_in_its_sphere_in_HSE06": {"s": -0.002, "p": -0.004, "d": -0.001}, "isotropic_a_MHz": {"HSE06": -32.1, "DD-PBE0": -31.8, "r²SCAN": -35.5, "PBEsol": -41.6}, "axial_b_MHz": {"HSE06": -0.24, "DD-PBE0": -0.23, "r²SCAN": -0.53, "PBEsol": -0.41}, "principal_values_in_HSE06_MHz": [-32.5, -32.0, -31.6], "axis_of_b_in_HSE06": "0.71 -0.71 -0.04", "quadrupole_coupling_eQVzz/h_MHz": {"HSE06": -10.7, "DD-PBE0": -10.7, "r²SCAN": -9.59, "PBEsol": -8.36}, "η_in_HSE06": 0.08}, {"nucleus": "¹⁷O", "count": 1, "role": "the one with the most spin in HSE06", "place_Å": "-0.26 0.26 0.79", "neighbours": "2 Ga at 2.17 Å and 1 Sn at 2.18 Å", "spin_on_each_atom": {"HSE06": 0.927, "DD-PBE0": 0.926, "r²SCAN": 0.829, "PBEsol": 0.587}, "spin_in_its_sphere_in_HSE06": {"s": 0.013, "p": 0.732}, "isotropic_a_MHz": {"HSE06": -51.6, "DD-PBE0": -51.4, "r²SCAN": -99.0, "PBEsol": -21.5}, "core's_part_of_a_in_HSE06_MHz": 116, "axial_b_MHz": {"HSE06": -134, "DD-PBE0": -134, "r²SCAN": -122, "PBEsol": -83.6}, "principal_values_in_HSE06_MHz": [-320, 83.3, 81.7], "axis_of_b_in_HSE06": "0.71 0.71 0.00", "quadrupole_coupling_eQVzz/h_MHz": {"HSE06": -13.8, "DD-PBE0": -13.8, "r²SCAN": -11.7, "PBEsol": -5.7}, "η_in_HSE06": 0.13}, {"nucleus": "¹¹⁹Sn", "count": 1, "place_Å": "-1.26 1.27 2.43", "from_the_nearest_atom_with_the_most_spin_Å": 2.18, "neighbours": "6 O at 2.04 to 2.18 Å", "spin_on_each_atom": {"HSE06": -0.006, "DD-PBE0": -0.006, "r²SCAN": -0.007, "PBEsol": -0.006}, "spin_in_its_sphere_in_HSE06": {"s": -0.004, "p": -0.007, "d": -0.002, "f": 0.001}, "isotropic_a_MHz": {"HSE06": 148, "DD-PBE0": 147, "r²SCAN": 157, "PBEsol": 190}, "axial_b_MHz": {"HSE06": 7.64, "DD-PBE0": 7.55, "r²SCAN": 7.39, "PBEsol": 5.57}, "principal_values_in_HSE06_MHz": [163, 142, 138], "axis_of_b_in_HSE06": "-0.55 0.55 0.63"}, {"nucleus": "¹¹⁹Sn", "count": 1, "place_Å": "-3.57 3.57 0.83", "from_the_nearest_atom_with_the_most_spin_Å": 4.68, "neighbours": "6 O at 2.06 to 2.08 Å", "spin_on_each_atom": {"HSE06": -0.001, "DD-PBE0": -0.001, "r²SCAN": -0.001, "PBEsol": -0.001}, "isotropic_a_MHz": {"HSE06": 18.4, "DD-PBE0": 18.2, "r²SCAN": 26.2, "PBEsol": 36.1}, "axial_b_MHz": {"HSE06": 0.51, "DD-PBE0": 0.51, "r²SCAN": 0.59, "PBEsol": 0.56}, "principal_values_in_HSE06_MHz": [19.4, 17.9, 17.8], "axis_of_b_in_HSE06": "-0.71 0.71 0.03"}, {"nucleus": "¹¹⁹Sn", "count": 2, "place_Å": "1.14 3.56 -2.35", "from_the_nearest_atom_with_the_most_spin_Å": 4.76, "neighbours": "6 O at 2.06 to 2.09 Å", "spin_on_each_atom": {"HSE06": 0.0, "DD-PBE0": 0.0, "r²SCAN": 0.0, "PBEsol": 0.0}, "isotropic_a_MHz": {"HSE06": 11.2, "DD-PBE0": 11.0, "r²SCAN": 21.3, "PBEsol": 26.5}, "axial_b_MHz": {"HSE06": -0.94, "DD-PBE0": -0.95, "r²SCAN": -0.84, "PBEsol": -0.4}, "principal_values_in_HSE06_MHz": [12.2, 12.1, 9.32], "axis_of_b_in_HSE06": "-0.49 -0.50 0.71"}, {"nucleus": "¹¹⁹Sn", "count": 1, "place_Å": "1.14 -1.16 3.98", "from_the_nearest_atom_with_the_most_spin_Å": 3.76, "neighbours": "6 O at 2.05 to 2.09 Å", "spin_on_each_atom": {"HSE06": 0.0, "DD-PBE0": 0.0, "r²SCAN": -0.001, "PBEsol": -0.001}, "isotropic_a_MHz": {"HSE06": 10.1, "DD-PBE0": 10.2, "r²SCAN": 19.3, "PBEsol": 26.6}, "axial_b_MHz": {"HSE06": -0.44, "DD-PBE0": -0.43, "r²SCAN": -0.39, "PBEsol": -0.31}, "principal_values_in_HSE06_MHz": [10.7, 10.4, 9.27], "axis_of_b_in_HSE06": "0.43 -0.43 0.80"}, {"nucleus": "¹¹⁹Sn", "count": 1, "place_Å": "1.12 -1.13 -2.29", "from_the_nearest_atom_with_the_most_spin_Å": 3.64, "neighbours": "6 O at 2.05 to 2.10 Å", "spin_on_each_atom": {"HSE06": 0.0, "DD-PBE0": 0.0, "r²SCAN": -0.001, "PBEsol": -0.001}, "isotropic_a_MHz": {"HSE06": 9.79, "DD-PBE0": 9.78, "r²SCAN": 19.4, "PBEsol": 29.8}, "axial_b_MHz": {"HSE06": -0.5, "DD-PBE0": -0.5, "r²SCAN": -0.46, "PBEsol": -0.4}, "principal_values_in_HSE06_MHz": [10.5, 10.1, 8.79], "axis_of_b_in_HSE06": "-0.43 0.43 0.80"}], "agreement_between_methods": {"about": "Each is against HSE06. The overlap is 1 − Σ|s − s′|/Σ(|s| + |s′|) over all atoms, and is 1 where their spins are the same. The counts and the mean are over the shells above that have a principal value of 5 MHz or more in HSE06, and the mean is of the changes' sizes, in the principal value whose axis lies nearest to that of HSE06's largest. DD-PBE0 has nearly HSE06's share of exact exchange in this host, so their agreement is little test.", "DD-PBE0": {"overlap_of_the_atoms'_spins": 1.0, "shells_with_the_same_sign_of_a": "8 of 8", "same_strongest_shell": true, "mean_change_in_the_largest_principal_value_percent": 1}, "r²SCAN": {"overlap_of_the_atoms'_spins": 0.9, "shells_with_the_same_sign_of_a": "8 of 8", "same_strongest_shell": true, "mean_change_in_the_largest_principal_value_percent": 41}, "PBEsol": {"overlap_of_the_atoms'_spins": 0.67, "shells_with_the_same_sign_of_a": "8 of 8", "same_strongest_shell": false, "mean_change_in_the_largest_principal_value_percent": 84}}, "host_crystal": {"space_group": "P4_2/mnm", "primitive_cell_Å": ["0.0000 0.0000 3.2007", "4.7596 0.0000 0.0000", "0.0000 4.7596 0.0000"], "supercell_matrix": [[-2, 2, -1], [2, -1, -2], [-2, -2, 1]], "nearest_image_Å": 12.4}, "run_times": ["a rough start in PBEsol or PBEsol+U, an HSE06 relaxation, and the couplings in HSE06 and then in the three other methods, in VASP (120 atoms): 7,371 s on 16 vCPUs (AMD EPYC)."]}